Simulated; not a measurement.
{"formula": "Rh18Zn11B8", "space_group": "P4/mbm", "property": "plasma frequency and Fermi velocity", "method": {"name": "r²SCAN", "program": "The DFT code and BoltzTraP2 26.3.1", "known_error": "In our tests on 28 metals, its plasma frequencies missed the measured ones by 13% in the median and were mostly too high, most of all in the magnets Fe and FeSn, at 1.7 and 2.6 times the measured."}, "notes": ["BoltzTraP2 interpolated the bands from 495 irreducible k-points. The sums over the Fermi surface are at 300 K, without spin–orbit coupling. The plasma frequency is Drude's, unscreened. All electrons are taken to have one mean free path λ, which isn't calculated. Correlations that make electrons heavier are left out."], "values": {"plasma_frequency_eV": 3.44, "rms_fermi_velocity_1e5_m_per_s": 4.6, "resistivity_times_mean_free_path_1e-16_ohm_m2": 20.1, "lowest_plasma_frequency_eV": 1.87, "highest_plasma_frequency_eV": 5.33, "resistivity_times_mean_free_path_along_best_axis_1e-16_ohm_m2": 8.56, "resistivity_times_mean_free_path_along_worst_axis_1e-16_ohm_m2": 62.2}, "structure": {"cell": {"a": 17.695, "c": 2.858}, "sites": [["Rh", "4g", 0.0802, 0.5802, 0], ["Rh", "8i", 0.0475, 0.3255, 0], ["Rh", "8i", 0.0658, 0.8989, 0], ["Rh", "8i", 0.0904, 0.7422, 0], ["Rh", "8i", 0.1593, 0.2115, 0], ["Zn", "2b", 0, 0, 0.5], ["Zn", "4h", 0.2127, 0.7127, 0.5], ["Zn", "4h", 0.3317, 0.8317, 0.5], ["Zn", "4h", 0.4494, 0.9494, 0.5], ["Zn", "8j", 0.032, 0.1876, 0.5], ["B", "8j", 0.0392, 0.6652, 0.5], ["B", "8j", 0.1234, 0.8329, 0.5]], "relaxed_in": "r²SCAN", "starting_structure": "a measured one from the Crystallography Open Database"}, "ground_state": {"method": "r²SCAN", "program": "dft", "energy_above_hull_meV_per_atom": 6, "magnetic_order": "none"}, "notes_on_the_results": {"notes": ["The plasma frequency is 1.87 eV in the ab plane and 5.33 along c, with a root mean square of 3.44. On their own k-mesh, these sums have 0.26 states per eV and atom at the Fermi level.", "The resistivity times λ is 62.2 × 10⁻¹⁶ Ω m² in the ab plane and 8.56 along c, with a harmonic mean of 20.1."]}, "run_times": {"this_property": ["r²SCAN single point with band energies, 14 runs (74 atoms, 56 k-points): from 37 s (bands at 23 k-points) to 9.0 min (bands at 248 k-points) on 16 vCPUs, summing to 54 min.", "BoltzTraP2, band interpolation and Boltzmann transport, 5 runs (74 atoms, 42 bands): from 3 s (23 irreducible k-points) to 7 s (495 irreducible k-points) on 4 vCPUs (AMD EPYC), summing to 23 s.", "Together these used 14 vCPU-hours."]}}